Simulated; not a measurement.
{"formula": "Ti3AlC2", "space_group": "P6_3/mmc", "property": "the optical frequencies, with the atoms that move in each", "method": {"name": "lattice dynamics at Γ, starting from the crystal as relaxed in BEEF-vdW", "program": "VASP 6.6.1", "run_in": "BEEF-vdW", "as_run": ["VASP calculated the vibrations at Γ from displacements in BEEF-vdW, for the relaxed crystal."], "in_general": "The harmonic frequencies at the zone centre of the primitive cell are calculated in the ground state's own method and magnetic order, for a metal or an insulator. They leave out the longitudinal shift, anharmonicity and the rest of the zone, so they can't show that a crystal is stable. Against 15 or more crystals' measurements, r²SCAN's and HSE06's highest frequency was typically 2 or 3% off, more if soft. Our DFT code gives the force constants, or VASP the forces on displaced atoms, from which our own scripts take them. The scripts impose the crystal's symmetry and the acoustic sum rule, and find the modes."}, "notes": ["VASP calculated the vibrations at Γ from displacements in BEEF-vdW, for the relaxed crystal."], "structure": {"cell": {"a": 3.077, "c": 18.646}, "sites": [["Ti", "2a", 0, 0, 0], ["Ti", "4f", "1/3", "2/3", 0.1272], ["Al", "2b", 0, 0, 0.25], ["C", "4f", "1/3", "2/3", 0.5694]], "relaxed_in": "BEEF-vdW", "starting_structure": "a calculated one from the Materials Project"}, "values": {"lowest_optical_vibration_at_Γ_in_cm⁻¹": 75, "highest_vibration_at_Γ_without_the_longitudinal_shift_in_cm⁻¹": 654}, "notes_on_the_results": {"notes": ["Optical vibrations at Γ in cm⁻¹, each with the element that has the largest share of its kinetic energy: 75 (×2, 86% Ti), 115 (87% Ti), 125 (×2, 63% Al), 166 (×2, 84% Al), 181 (×2, 92% Ti), 195 (51% Ti), 199 (×2, 58% Ti), 269 (93% Ti), 276 (×2, 100% Ti), 276 (×2, 98% Ti), 285 (75% Al), 338 (55% Al), 389 (97% Ti), 404 (85% Ti), 537 (83% C), 547 (84% C), 617 (×2, 92% C), 618 (×2, 92% C), 618 (×2, 85% C), 619 (×2, 86% C), 650 (93% C), 654 (93% C).", "Each element's frequency in cm⁻¹, if one of its atoms moved in every primitive cell, all in step, with the other atoms held, as a root mean square over sites and directions: Ti 278, Al 207 and C 579. That leaves out the forces between an atom and its own copies, the nearest 3.1 Å away, so an atom that moved alone could be far faster. The root mean square of all the frequencies at Γ, with the three acoustic ones as zero, is 397 cm⁻¹."]}, "run_times": {"this_calculation": ["VASP, BEEF-vdW forces in one displaced cell for Γ phonons, 7 runs (12 atoms, 768 k-points): 4.2 to 8.4 min each on 16 vCPUs, summing to 44 min."]}}